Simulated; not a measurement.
{"formula": "Mg4Rh3Pt", "space_group": "I4/mmm", "property": "electric field gradients and quadrupole couplings", "method": {"name": "r²SCAN", "program": "our DFT code", "known_error": "In our tests on 74 crystals, 83 quadrupole couplings of various elements lay typically 10% from the measured ones, and within 25% four times in five, though small ones can be far off."}, "notes": ["The gradients are for atoms at rest. Vzz is the tensor's principal value of largest size. A coupling is the size of eQVzz/h, for the isotope's tabulated quadrupole moment Q (Stone, IAEA, INDC(NDS)-0833, 2021). A site's number counts its element's sites in the structure's order. The gradients are calculated with harder PAW data than usual, which can change the gradients at elements other than Pt by about a tenth.", "Spin–orbit coupling is left out, which can move the gradients at and beside Pt. In our tests it moved some heavy elements' by next to nothing, and Bi's in Bi₂Se₃ by over half.", "The gradient at Pt is what is left of large parts that cancel. In our repeats of gradients over 0.3 × 10²¹ V/m² that passed our other checks, our DFT code's and VASP's sizes differed by over a quarter at 3 of 36 sites of Pd and 12 of 55 of Pt."], "caution": "Some of these results are doubtful; see the notes after them.", "structure": {"cell": {"a": 4.378, "c": 12.408}, "sites": [["Mg", "8g", 0, 0.5, 0.1264], ["Rh", "2a", 0, 0, 0], ["Rh", "4e", 0, 0, 0.2501], ["Pt", "2b", 0, 0, 0.5]], "relaxed_in": "r²SCAN", "starting_structure": "a calculated one from the Alexandria database"}, "values": {"sites": {"Mg": {"Vzz_1e21_V_per_m2": 0.01}, "Rh1": {"Vzz_1e21_V_per_m2": -1.45, "asymmetry": 0.0}, "Rh2": {"Vzz_1e21_V_per_m2": 0.84, "asymmetry": 0.0}}}, "ground_state": {"method": "r²SCAN", "program": "our DFT code", "energy_above_hull_meV_per_atom": 1, "magnetic_order": "none"}, "notes_on_the_results": {"notes": ["At Pt, a coarser mesh of k-points changes the gradient by 22%.", "By Löwdin's projections, Pt's d orbitals hold 9.40 electrons, and dxy + dx²−y² − (dxz + dyz)/2 − dz² is 0.00, with z along the axis of Vzz. These counts move charge from anions to cations, so they compare only between sites with like neighbours, and to about 0.03 electron. A positive imbalance makes Vzz more positive, but uneven p orbitals, which aren't counted, often outweigh it.", "At Mg, Rh1 and Rh2, a coarser mesh of k-points may change the gradient by up to a quarter, or by 0.04 × 10²¹ V/m² where it is small.", "At Mg the asymmetry comes out as 0.78, and 25Mg's coupling and highest NQR line as 0.044 and 0.012 MHz. Only Vzz is given as a value, and it shows only that the gradient is near zero, since in a metal so small a one may be mostly the k-mesh's noise."]}, "run_times": {"this_property": ["Our DFT code, r²SCAN single point with electric field gradients (8 atoms, 4,000 k-points, 800 eV cutoff): 29 s on 16 vCPUs (AMD EPYC).", "Our DFT code, r²SCAN single point with electric field gradients (8 atoms, 1,728 k-points, 800 eV cutoff): 49 s on 4 vCPUs (AMD EPYC).", "Our DFT code, r²SCAN single point (8 atoms, 800 k-points): 19 s on 4 vCPUs (AMD EPYC).", "Together these used 12 vCPU-minutes."]}}